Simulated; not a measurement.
{"formula": "Y2Rh3IrSi4", "space_group": "P-4m2", "property": "Mössbauer parameters", "of": {"nucleus": "193Ir"}, "method": {"name": "r²SCAN", "program": "dft", "known_error": "These runs use's own PAW data, which differ from the ground state's."}, "notes": ["Spin–orbit coupling is left out, which can move the gradients at and beside Ir. In our tests it moved some heavy elements' by next to nothing, and Bi's in Bi₂Se₃ by over half."], "values": {"sites": {"Ir": {"isomer_shift_mm_per_s": 0.07, "quadrupole_splitting_mm_per_s": -0.39, "Vzz_1e21_V_per_m2": -2.54, "asymmetry": 0, "Vzz_axis": "along c"}}}, "structure": {"cell": {"a": 4.046, "c": 9.946}, "sites": [["Y", "2g", 0, 0.5, 0.2504], ["Rh", "1a", 0, 0, 0], ["Rh", "1b", 0.5, 0.5, 0], ["Rh", "1c", 0.5, 0.5, 0.5], ["Ir", "1d", 0, 0, 0.5], ["Si", "2g", 0, 0.5, 0.6278], ["Si", "2g", 0, 0.5, 0.873]], "relaxed_in": "r²SCAN", "starting_structure": "a guess, made by putting other elements into another crystal's structure, and relaxing or resizing it with learned potentials"}, "ground_state": {"method": "r²SCAN", "program": "dft", "energy_above_hull_meV_per_atom": 0, "magnetic_order": "none"}, "notes_on_the_results": {"notes": ["The parameters are for atoms at rest. Velocities are for the γ ray of 73 keV. The splitting has the sign of eQVzz, for the ground level's tabulated quadrupole moment Q of +751 mb (Stone, IAEA, INDC(NDS)-0833, 2021).", "At Ir, a coarser mesh of k-points changes the quadrupole splitting by 0.02 mm/s.", "By Löwdin's projections in the DFT code, Ir's d orbitals hold 8.09 electrons, and dxy + dx²−y² − (dxz + dyz)/2 − dz² is −0.10, with z along the axis of Vzz. These counts move charge from anions to cations, so they compare only between sites with like neighbours, and to about 0.03 electron. A positive imbalance makes Vzz more positive, but uneven p orbitals, which aren't counted, often outweigh it.", "The isomer shift is against Ir metal, from the density at the nucleus by a straight line that is fitted to the measured shifts of 7 sites. So few sites make the known error itself unsure, and five of them are complex ions, which we calculated in salts of our own choice."]}, "run_times": {"this_property": ["r²SCAN single point with electric field gradients (10 atoms, 2,352 k-points): 55 s on 4 vCPUs (Intel Xeon).", "r²SCAN single point with electric field gradients on a coarser k-mesh as a check (10 atoms, 1,152 k-points): 41 s on 4 vCPUs (Intel Xeon).", "r²SCAN single point (10 atoms, 576 k-points): 43 s on 4 vCPUs (AMD EPYC).", "Together these used 9.3 vCPU-minutes."]}}